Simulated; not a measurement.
{"formula": "Li2BaPa2O7", "space_group": "I4/mmm", "property": "band gap", "method": {"name": "HSE06, without phonons or spin–orbit coupling, but for the values that name the coupling", "program": "dft", "known_error": "In our three tests on gaps that end in an empty f level, HSE06 without spin–orbit coupling lay 0 to 1.1 eV above the measured optical gap."}, "notes": ["The change that spin–orbit coupling makes to the gap is from HSE06 made self-consistent with it.", "Coordinates of k are in the reciprocal axes of the conventional cell.", "The remaining notes are on the crystal's structure and ground state.", "Few compounds of Pa have been made, so a missing competing phase is likelier than usual."], "structure": {"cell": {"a": 4.348, "c": 19.028}, "sites": [["Li", "4d", 0, 0.5, 0.25], ["Ba", "2a", 0, 0, 0], ["Pa", "4e", 0, 0, 0.3824], ["O", "2b", 0, 0, 0.5], ["O", "4e", 0, 0, 0.2743], ["O", "8g", 0, 0.5, 0.1044]], "relaxed_in": "r²SCAN", "starting_structure": "a calculated one from the Alexandria database"}, "values": {"band_gap_eV": 5.03, "gap_type": "direct", "valence_top_at": "zone-boundary point k = (0, 0, 1)", "conduction_bottom_at": "zone-boundary point k = (0, 0, 1)", "least_direct_gap_eV": 5.03, "band_gap_with_spin_orbit_eV": 4.53, "least_direct_gap_with_spin_orbit_eV": 4.53}, "ground_state": {"method": "r²SCAN", "program": "dft", "energy_above_hull_meV_per_atom": 56, "band_gap_eV": 3.5, "band_gap_with_spin_orbit_eV": 2.99, "magnetic_order": "none"}, "notes_on_the_results": {"notes": ["The conduction bands are as low at Γ, to within 0.01 eV."]}, "run_times": {"this_property": ["HSE06 single point with band energies, 2 runs (12 atoms, 25 k-points): 26 s (bands at 4 k-points) and 29 s (bands at 2 k-points) on 16 vCPUs.", "HSE06+SOC single point with band energies (12 atoms, 25 k-points, bands at 2 k-points): 1.8 min on 16 vCPUs (Intel Xeon).", "Together these used 43 vCPU-minutes."]}}